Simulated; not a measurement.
{"formula": "Be2SiO4", "space_group": "R-3", "property": "a first look at the mean thermal expansion and, from orthorhombic up, each axis's", "method": {"name": "quasi-harmonic phonons in a learned potential, starting from the crystal as relaxed in r²SCAN", "program": "the learned potential PET-OMAD", "settings": {"potential": "PET-OMAD"}, "run_in": "PET-OMAD", "by_quantity": ["bulk modulus: PET-OMAD, Reuss's bound at 300 K, on a structure that the potential relaxed and DFT didn't", "Grüneisen parameter: PET-OMAD, quasi-harmonic to first order, on a structure that the potential relaxed and DFT didn't, at 300 K", "heat capacity: PET-OMAD, quasi-harmonic to first order, at constant pressure, on a structure that the potential relaxed and DFT didn't, at 300 K", "linear thermal expansion: PET-OMAD, quasi-harmonic to first order, on a structure that the potential relaxed and DFT didn't, at 300 K; a mean over directions", "mean linear thermal expansion: PET-OMAD, quasi-harmonic to first order, on a structure that the potential relaxed and DFT didn't; a mean over directions"], "in_general": "The potential, not DFT, relaxes the crystal, whose phonons are calculated with it pulled and pushed. Grüneisen's relation gives the expansion, at the volume of 0 K. A potential's phonons can change erratically with strain. Which axis expands most is often wrong. The potential gives the forces and stresses. Our own scripts relax the crystal and take its compliance and force constants by finite differences, phonopy interpolates those, and the scripts sum over the modes.", "caveats": ["In our test PET-OMAD ranked the axes rightly for only 11 of 22 crystals. It leaves out electrons, spins, defects, melting and other changes of phase, and any anharmonicity beyond the modes' shift with strain.", "This first-order formula was chosen here over the full quasi-harmonic one because it matched measured expansions better, and this crystal may have been among those compared."]}, "caution": "Some of these results are doubtful; see the notes after them.", "values": {"mean_linear_thermal_expansion_at_300_K_by_a_learned_potential_in_10⁻⁶/K": 3.0, "mean_linear_thermal_expansion_from_300_to_1000_K_by_a_learned_potential_in_10⁻⁶/K": 5.6, "mean_Grüneisen_parameter_at_300_K_by_a_learned_potential": 0.58, "thermal_pressure_coefficient_at_300_K_by_a_learned_potential_in_MPa/K": 1.51, "Reuss_bulk_modulus_at_300_K_by_a_learned_potential_in_GPa": "169.9 (and 177.6 at 0 K without vibrations)", "heat_capacity_at_constant_pressure_at_300_K_by_a_learned_potential_in_J/(K·mol_of_atoms)": 14.2, "thermal_expansion_along_a_at_300_K_by_a_learned_potential_in_10⁻⁶/K": 2.3, "thermal_expansion_along_b_at_300_K_by_a_learned_potential_in_10⁻⁶/K": 2.3, "thermal_expansion_along_c_at_300_K_by_a_learned_potential_in_10⁻⁶/K": 4.2}, "structure": {"cell": {"a": 12.465, "c": 8.241}, "sites": [["Be", "18f", 0.0156, 0.21, 0.4156], ["Be", "18f", 0.0174, 0.2117, 0.0844], ["Si", "18f", 0.0159, 0.2115, 0.7499], ["O", "18f", 0, 0.6671, 0.5834], ["O", "18f", 0.0868, 0.2089, 0.5847], ["O", "18f", 0.0881, 0.2095, 0.2498], ["O", "18f", 0.0877, 0.2098, 0.9152]], "relaxed_in": "r²SCAN", "starting_structure": "a measured one from the Crystallography Open Database"}, "notes_on_the_results": {"notes": ["Thermal expansion, quasi-harmonic to first order, in the learned potential PET-OMAD, which learned PBEsol. The potential itself relaxed the crystal, to 8.86 Å³ per atom, and every value here is for that structure, which DFT didn't relax. The phonons are on a dense mesh, with the crystal pulled and pushed a little. The axes are those of its cell in R-3, with a = 12.50 and c = 8.25 Å. The values along them are very unsure: the length of our pulls alone can part two equivalent directions by 10 × 10⁻⁶/K, as it did when hcp Zr was treated as orthorhombic. In our test PET-OMAD ranked the axes rightly for only 11 of 22 crystals. It leaves out electrons, spins, defects, melting and other changes of phase, and any anharmonicity beyond the modes' shift with strain.", "At 300 K the mean linear coefficient is 3.0 × 10⁻⁶/K: 2.3 across c and 4.2 along c. The mean coefficient is 0.0 at 100 K, 1.2 at 200 K, 4.3 at 400 K, 5.2 at 500 K, 6.1 at 700 K, 6.7 at 1000 K and 7.0 at 1300 K, and averages 5.6 from 300 to 1000 K. The modes and the stiffness are kept as at 0 K, so a real crystal's coefficient usually rises further when hot.", "At 300 K the coefficient is the mean Grüneisen parameter, 0.58, times the heat capacity, 2.62 J/(K cm³), over three times the bulk modulus, 170.4 GPa by Reuss's bound, all at the volume that zero-point motion gives at 0 K. The first two multiply to the thermal pressure coefficient, by which the pressure rises at fixed volume: 1.51 MPa/K.", "The lowest third of the modes, at 281 cm⁻¹ on average and with 70% of their kinetic energy on O, have a Grüneisen parameter of 0.02, and add 0.1 × 10⁻⁶/K to the mean coefficient. For the middle third (576 cm⁻¹, 52% on O) those are 1.06 and 1.8, and for the highest (853 cm⁻¹, 49% on O) 1.28 and 1.1.", "If the cell were held, the thermal pressure would grow by 1.34 across c and 1.87 along c, in MPa/K. The compliances that turn that into strain, at the volume of 0 K, are S₁₁ + S₁₂ = 2.62, S₁₃ = −0.64 and S₃₃ = 3.16 per TPa.", "Zero-point motion changes the static crystal's volume by +1.15%, and warming to 300 K by a further +0.08%. That takes the bulk modulus from the static crystal's 177.6 GPa to 169.9. The heat capacity at 300 K is 14.1 J/(K·mol of atoms) at constant volume, and 14.2 at constant pressure."], "on_the_method": {"caveats": ["The phonons are on a dense mesh, with the crystal pulled and pushed a little. The axes are those of its cell in R-3, with a = 12.50 and c = 8.25 Å. The values along them are very unsure: the length of our pulls alone can part two equivalent directions by 10 × 10⁻⁶/K, as it did when hcp Zr was treated as orthorhombic."]}}, "run_times": {"this_calculation": ["The learned potential PET-OMAD, relaxation (42 atoms): 22 s on 4 vCPUs (AMD EPYC).", "The learned potential PET-OMAD, relaxation, and quasi-harmonic phonons in supercells (42-atom unit cell): 4.5 min on 16 vCPUs (AMD EPYC).", "Together these used 74 vCPU-minutes."]}}